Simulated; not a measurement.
{"formula": "K3Pt2O6", "space_group": "R-3", "property": "relaxed structure and formation energy", "method": {"name": "r²SCAN", "program": "our DFT code", "known_error": "On oxides and halides in our tests, it missed measured formation enthalpies by 0.07 eV per atom and volumes by 1% on average."}, "notes": ["A learned potential took the relaxation's first steps, and DFT finished it. No distortion of lower symmetry was looked for, except any that an order of spins or orbitals brings, so the crystal may be unstable against one.", "The values with spin–orbit coupling rest on a further run, with no atom moved and the spins started along c. All the others leave it out. In our tests on six compounds, our DFT code and VASP differed by 0.01 eV per atom on average in the coupling's effect on the formation energy.", "The hull is built from a list of measured and predicted phases of these elements, in the same method. Most of those were relaxed by a learned potential and then loosely by DFT, which in a few left the potential's cell as it was.", "In our tests the cohesive energies of 22 transition metals missed by 0.4 eV per atom on average, and a compound carries its elements' errors in proportion.", "A label such as Pt1 counts that element's sites, in the structure's order.", "The formation energy is relative to bcc K, fcc Pt and O₂ molecules.", "Our list of phases has no other structure of this formula, so none was compared.", "Without a U, r²SCAN can turn an insulating oxide or halide with moments into a metal.", "r²SCAN can give a metal moments that are too large, or that the real one lacks, and can choose the wrong order."], "caution": "Some of these results are doubtful; see the notes after them.", "structure": {"cell": {"a": 10.671, "c": 11.107}, "sites": [["K", "18f", 0.021, 0.393, 0.3542], ["Pt", "3a", 0, 0, 0], ["Pt", "3b", 0, 0, 0.5], ["Pt", "6c", 0, 0, 0.2493], ["O", "18f", 0.0182, 0.1443, 0.3746], ["O", "18f", 0.021, 0.1465, 0.8757]], "relaxed_in": "r²SCAN", "before_relaxation": {"source": "a guess, made by putting other elements into another crystal's structure, and relaxing or resizing it with learned potentials", "space_group": "R-3", "cell": {"a": 10.787, "c": 10.939}, "sites": [["K", "18f", 0.0198, 0.39, 0.3559], ["Pt", "3a", 0, 0, 0], ["Pt", "3b", 0, 0, 0.5], ["Pt", "6c", 0, 0, 0.2492], ["O", "18f", 0.0186, 0.1444, 0.3745], ["O", "18f", 0.0201, 0.1459, 0.8756]]}}, "values": {"formation_energy_eV_per_atom": -1.151, "energy_above_hull_meV_per_atom": 0, "cohesive_energy_eV_per_atom": 3.97, "band_gap_eV": 0.0, "states_at_fermi_level_per_eV_per_atom": 0.21, "unenhanced_sommerfeld_coefficient_mJ_per_K2_per_mol_of_atoms": 0.5, "density_g_per_cm3": 5.49, "volume_Å3_per_atom": 16.59, "magnetic_order": "ferromagnetic", "kind_of_order_is_decided_in_this_method": false, "net_moment_μB_per_formula_unit": 1.0, "formation_energy_with_spin_orbit_eV_per_atom": -1.182, "band_gap_with_spin_orbit_eV": 0.0, "states_at_fermi_level_with_spin_orbit_per_eV_per_atom": 0.2, "dimensions_of_bonding": 3, "is_polar": false, "nearest_neighbours_Å": {"Pt–O": 2.01, "K–O": 2.65}, "neighbours": {"K": "6 O at 2.65 to 2.88 Å", "Pt1": "6 O at 2.01 Å [PtO₆ octahedron, angles 78 to 102°]", "Pt2": "6 O at 2.01 Å [PtO₆ octahedron, angles 77 to 103°]", "Pt3": "6 O (3 at 2.01 and 3 at 2.02 Å) [PtO₆ octahedron, angles 77 to 103°]", "O1": "2 Pt at 2.01 Å (88° apart) and 3 K (1 at 2.65, 1 at 2.81 and 1 at 2.82 Å)", "O2": "2 Pt at 2.01 and 2.02 Å (87° apart) and 3 K (2 at 2.68 and 1 at 2.88 Å)"}, "shortest_distances_of_other_pairs_Å": {"Pt–Pt": 2.77, "K–Pt": 3.22, "K–K": 3.54}, "lowest_mixture_of_other_formulas": [{"formula": "K2PtO3", "space_group": "P6_3/mcm", "share_of_atoms": 0.545, "formation_energy_eV_per_atom": -1.233, "structure_is_by_analogy": true}, {"formula": "K2Pt3O7", "space_group": "Pnma", "share_of_atoms": 0.364, "formation_energy_eV_per_atom": -1.0, "structure_is_by_analogy": true}, {"formula": "KO2", "space_group": "Immm", "share_of_atoms": 0.091, "formation_energy_eV_per_atom": -0.945, "structure_is_by_analogy": true}], "energy_above_that_mixture_meV_per_atom": -29}, "notes_on_the_results": {"notes": ["The states at the Fermi level are averaged over about 0.1 eV. Its bands overlap so little that this average may be what gives it most of them, so they and the Sommerfeld coefficient are only rough.", "Another state ties with parallel spins, which are shown by convention.", "The relaxed crystal is itself among the listed phases, one built by analogy with a form of K₃Ir₂O₆.", "The magnetic order is undecided, since the lowest states are too close to rank with confidence.", "The Pt ions lie on a symmetry axis and, by a rough count from the net moment, may have their d level partly filled, and no run started from a Jahn–Teller distortion that alternates from ion to ion. So r²SCAN could have missed a gap that needs such a distortion, or an order of the orbitals or charges.", "Any gap is under 0.05 eV, as the valence and conduction bands touch or nearly do.", "With spin–orbit coupling it has no gap, as the valence and conduction bands, of both spins together, touch. Without it there is none, as they overlap by at least 0.02 eV.", "The moments vanish in a run with spin–orbit coupling, so the magnetic order that is given may exist only without it."]}, "run_times": {"relaxation_and_ground_state": ["The learned potential PET-MAD, first guess at the structure, which DFT may not use (22 atoms): 10 s on 4 vCPUs (Intel Xeon).", "Our DFT code, r²SCAN single point, 15 runs (spin-polarised): from 7 s (22 atoms, 54 k-points, light settings) to 4.6 min (44 atoms, 160 k-points) on 16 vCPUs, summing to 10 min.", "Our DFT code, r²SCAN single point (22 atoms, 54 k-points, light settings): 6 s on 4 vCPUs (AMD EPYC).", "Our DFT code, r²SCAN relaxation (22 atoms, 5×5×5 k-mesh, spin-polarised, 6 steps): 75 s on 16 vCPUs (AMD EPYC).", "Our DFT code, r²SCAN single point with band energies, 5 runs (22 atoms, 320 k-points, spin-polarised): from 33 s to 57 s (both of those: bands at 15 k-points) on 16 vCPUs (AMD EPYC), summing to 3.7 min.", "Our DFT code, r²SCAN single point with density of states (22 atoms, 54 k-points, 432-point k-mesh for the density of states, spin-polarised): 20 s on 16 vCPUs (AMD EPYC).", "Our DFT code, r²SCAN+SOC single point with density of states (22 atoms, 54 k-points, 432-point k-mesh for the density of states): 3.3 min on 16 vCPUs (AMD EPYC).", "Our DFT code, r²SCAN+SOC single point with band energies (22 atoms, 54 k-points, bands at 16 k-points): 1.7 min on 16 vCPUs (AMD EPYC).", "Together these used 5.5 vCPU-hours."]}}